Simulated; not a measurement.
{"formula": "Sc2PdZn", "space_group": "P4/mmm", "property": "relaxed structure and formation energy", "method": {"name": "r²SCAN", "program": "dft", "known_error": "On alloys and other crystals with few anions or none in our tests, it missed measured formation enthalpies by 0.05 eV per atom and volumes by 1.5% on average. Its competing phases and elements may have used any of our builds. Put on one zero, their energies agreed within 0.13 meV per atom in nine of ten, but about one magnetic run in fifty ended in another state."}, "notes": ["A learned potential took the relaxation's first steps, and DFT finished it. No distortion of lower symmetry was looked for, except any that an order of spins or orbitals brings, so the crystal may be unstable against one.", "The hull is built from a list of measured and predicted phases of these elements, in the same method. Most of those were relaxed by a learned potential and then loosely by DFT, which in a few left the potential's cell as it was.", "In our tests the cohesive energies of 22 transition metals missed by 0.4 eV per atom on average, and a compound carries its elements' errors in proportion.", "The states at the Fermi level are averaged over about 0.1 eV.", "The formation energy is relative to hcp Sc (ferromagnetic in r²SCAN, unlike the real metal; the moments lower that metal by about 40 meV per Sc atom), fcc Pd (ferromagnetic in r²SCAN, unlike the real metal; the moments lower that metal by about 10 meV per Pd atom) and hcp Zn."], "structure": {"cell": {"a": 4.666, "c": 3.33}, "sites": [["Sc", "2e", 0, 0.5, 0.5], ["Pd", "1a", 0, 0, 0], ["Zn", "1c", 0.5, 0.5, 0]], "relaxed_in": "r²SCAN", "before_relaxation": {"source": "a calculated one from the Alexandria database", "space_group": "P4/mmm", "cell": {"a": 4.699, "c": 3.335}, "sites": [["Sc", "2e", 0, 0.5, 0.5], ["Pd", "1a", 0, 0, 0], ["Zn", "1c", 0.5, 0.5, 0]]}}, "values": {"formation_energy_eV_per_atom": -0.657, "energy_above_hull_meV_per_atom": 5, "cohesive_energy_eV_per_atom": 4.06, "band_gap_eV": 0.0, "states_at_fermi_level_per_eV_per_atom": 0.62, "unenhanced_sommerfeld_coefficient_mJ_per_K2_per_mol_of_atoms": 1.46, "density_g_per_cm3": 5.99, "volume_Å3_per_atom": 18.13, "magnetic_order": "none", "dimensions_of_bonding": 3, "is_polar": false, "nearest_neighbours_Å": {"Sc–Pd": 2.87, "Sc–Zn": 2.87}, "neighbours": {"Sc": "4 Pd at 2.87 Å, 4 Zn at 2.87 Å and 6 Sc (4 at 3.30 and 2 at 3.33 Å)", "Pd": "8 Sc at 2.87 Å, 4 Zn at 3.30 Å and 2 Pd at 3.33 Å", "Zn": "8 Sc at 2.87 Å, 4 Pd at 3.30 Å and 2 Zn at 3.33 Å"}, "lowest_mixture_of_other_formulas": [{"formula": "Sc3Pd2Zn", "space_group": "P4/mmm", "share_of_atoms": 0.667, "formation_energy_eV_per_atom": -0.746, "structure_is_from": "OQMD"}, {"formula": "Sc6PdZn5", "space_group": "Cmmm", "share_of_atoms": 0.333, "formation_energy_eV_per_atom": -0.493, "structure_is_from": "Alexandria"}], "energy_above_that_mixture_meV_per_atom": 5}, "notes_on_the_results": {"notes": ["Another structure of this formula, one from OQMD in space group P4/mmm too but with its atoms arranged differently, lies 5 meV per atom below the crystal. That structure has a formation energy of −0.663 eV per atom and 18.2 Å³ per atom, and is listed with 4 atoms in its primitive cell. On its own mesh of k-points, that structure's gap is zero in r²SCAN.", "No lower state came from starting with parallel or opposed spins."]}, "run_times": {"relaxation_and_ground_state": ["The learned potential PET-MAD, first guess at the structure, which DFT may not use (4 atoms): 9 s on 4 vCPUs (Intel Xeon).", "r²SCAN single point, 10 runs: from 3 s (4 atoms, 432 k-points, light settings) to 14 s (8 atoms, 216 k-points, spin-polarised, light settings) on 4 vCPUs, summing to 85 s.", "r²SCAN relaxation (4 atoms, 504 k-points, 4 steps): 5 s on 4 vCPUs (AMD EPYC).", "r²SCAN relaxation (4 atoms, 2,744 k-points, 5 steps): 15 s on 16 vCPUs (AMD EPYC).", "r²SCAN single point with band energies (4 atoms, 588 k-points, bands at 284 k-points): 9 s on 4 vCPUs (Intel Xeon).", "Together these used 11 vCPU-minutes."]}}